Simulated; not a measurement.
{"formula": "Pa4NpO10", "space_group": "R-3m", "property": "plasma frequency and Fermi velocity", "method": {"name": "r²SCAN", "program": "The DFT code and BoltzTraP2 26.3.1", "known_error": "In our tests on 28 metals, its plasma frequencies missed the measured ones by 13% in the median and were mostly too high, most of all in the magnets Fe and FeSn, at 1.7 and 2.6 times the measured."}, "notes": ["BoltzTraP2 interpolated the bands from 1982 irreducible k-points. The sums over the Fermi surface are at 300 K, without spin–orbit coupling, averaged over magnetic domains. The plasma frequency is Drude's, unscreened. All electrons are taken to have one mean free path λ, which isn't calculated. Correlations that make electrons heavier are left out.", "In reality an actinide's 5f bands are much changed by spin–orbit coupling and by correlation, which are left out, so these figures are only a rough guide wherever those bands reach the Fermi level.", "These are the figures of the magnetic order that is given, and can change much with that order.", "The remaining notes are on the crystal's structure and ground state.", "Few compounds of Pa have been made, so a missing competing phase is likelier than usual.", "A partly filled 5f shell has several states in r²SCAN, and a calculation can end in one that is up to 0.1 eV per atom above the lowest, with another gap and another ranking of the magnetic orders.", "The ground state's moments on protactinium and neptunium are the spins alone, without the orbital moments that spin–orbit coupling brings. The real moments on protactinium and neptunium, and their order, may be quite different, or they may vanish.", "r²SCAN can give a metal moments that are too large, or that the real one lacks, and can choose the wrong order."], "caution": "The crystal's structure or ground state is in some doubt; see the notes after the results.", "structure": {"cell": {"a": 3.881, "c": 47.195}, "sites": [["Pa", "6c", 0, 0, 0.2001], ["Pa", "6c", 0, 0, 0.3996], ["Np", "3a", 0, 0, 0], ["O", "6c", 0, 0, 0.0529], ["O", "6c", 0, 0, 0.1501], ["O", "6c", 0, 0, 0.2491], ["O", "6c", 0, 0, 0.353], ["O", "6c", 0, 0, 0.4505]], "relaxed_in": "r²SCAN", "starting_structure": "a calculated one from the Alexandria database"}, "values": {"plasma_frequency_eV": 1.04, "rms_fermi_velocity_1e5_m_per_s": 1.32, "resistivity_times_mean_free_path_1e-16_ohm_m2": 66.0, "lowest_plasma_frequency_eV": 0.28, "highest_plasma_frequency_eV": 1.26, "resistivity_times_mean_free_path_along_best_axis_1e-16_ohm_m2": 45.7, "resistivity_times_mean_free_path_along_worst_axis_1e-16_ohm_m2": 601, "spin_polarisation_of_current_percent": 100}, "ground_state": {"method": "r²SCAN", "program": "dft", "energy_above_hull_meV_per_atom": 14, "magnetic_order": "ferromagnetic", "kind_of_order_is_decided_in_this_method": false}, "notes_on_the_results": {"notes": ["The plasma frequency is 1.26 eV in the ab plane and 0.28 along c, with a root mean square of 1.04.", "The resistivity times λ is 45.7 × 10⁻¹⁶ Ω m² in the ab plane and 601 along c, with a harmonic mean of 66.0.", "The mean plasma frequency is 1.04 eV for the majority spin and 0.04 eV for the minority spin, which add in squares. In these sums the two spins have 0.32 and 0.00 states per eV and atom. With one relaxation time, the current's spin polarisation is 100%, in favour of the majority spin.", "The remaining notes are on the crystal's structure and ground state.", "The crystal lies 14 meV per atom above another structure of this formula, one built by analogy in space group C2/m.", "A distortion to a lower symmetry strains the crystal by up to 0.2%, which is averaged out in the structure that is given.", "r²SCAN puts the filled 5f levels of protactinium and neptunium too high and the empty ones too low, which can close a gap, and then makes its magnetic order unreliable. Such salts are usually insulators, so the real crystal may well have a gap."]}, "run_times": {"this_property": ["r²SCAN single point with band energies, 11 runs (30 atoms, 252 k-points, spin-polarised): from 13 min (bands at 396 k-points) to 22 min (bands at 262 k-points) on 32 vCPUs (Intel Xeon), summing to 3.1 h.", "r²SCAN single point with band energies (30 atoms, 252 k-points, bands at 320 k-points, spin-polarised): 13 min on 16 vCPUs (AMD EPYC).", "BoltzTraP2, band interpolation and Boltzmann transport, 4 runs (30 atoms, 32 bands): from 5 s (99 irreducible k-points) to 33 s (1,982 irreducible k-points) on 4 vCPUs (AMD EPYC), summing to 53 s.", "Together these used 102 vCPU-hours."]}}